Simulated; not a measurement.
{"title": "Electromigration: the electrons' wind on Ag as it jumps into a vacancy of Ag", "method": "Plane-wave PAW DFT, at 570 eV with a Fermi–Dirac smearing of 0.1 eV and no spin–orbit coupling, in a cell of 64 sites at the cold lattice. r²SCAN relaxed this named jump's ends, from shaken starts, and its path, by a nudged elastic band of five images, and searched its start and top for lower electronic states. Other routes through the crystal weren't searched here. On a spline through that band, and with no further relaxation, 11 images (half of them by symmetry) gave self-consistent Hamiltonians on 5×5×5 k-points, which the program projected on s, p and d orbitals on 2×2×2. The highest energy is that of a parabola through the top three. The wind is from our own script, and not from that program. It sets each Hamiltonian into the infinite crystal, solves for the scattered waves at the Fermi level (broadened by 0.06 eV) to all orders, fills them as a current would with one relaxation time for all, and sums their work on the atom and its yielding neighbours. Between images it interpolates the Hamiltonians by a cubic, and takes more points of that wherever the force peaks. PBEsol, RPBE and LAK take the same path, scaled to each one's own volume of the crystal, and start from the same spin state. This is a jump in the bulk, whereas atoms in a thin line mostly move along its boundaries and faces. LAK's energies aren't given.", "our tests": "From cells of 64 sites to ones of 108 or 125, r²SCAN's K changed by 1 to 11% for the own atoms of Al, Cu and Mo, by 9 µΩ·cm (over half of a value near zero) for Rh's, and by 40% for Ni in NiAl. From about 100 sites to twice as many, it changed by 7% for that jump and by 4% for one of Al in CuAl2. Twice as many images changed it by 2% or less for Mn in Cu and Nb in Al3Nb, by 3 and 12 µΩ·cm (17% and nearly all, of values near zero) for Ir in IrAl and Rh in RhSi, and by 6 to 48% for Co in Cu, Rh, Ir, W and Co2Si, whose electronic state seems to switch on the way. A band of 11 images changed it by at most 5% in five crooked jumps, and twice the broadening raised Mo's by 11%. On unrelaxed jumps in PBEsol, a rough second route through the program's own linear response gave the force at the top within about 15% in Cu and Al and 35% in Mo. The single relaxation time is untested, and matters most where electrons and holes nearly cancel.", "lab check": "This method missed its lab check. Against 14 firmly measured effective charges times resistivities, nearly all in noble or simple metals, the main method had the wrong sign in 1 (sodium, whose cold cell distorted), and erred by a factor of 1.7 on average, with a wrong sign counted as tenfold. Against 14 less certain ones it had the wrong sign in 4, and the factor was 3.3. In transition metals its sign was wrong in 3 of 4. Most measurements include the direct force, and laboratories differ severalfold. We found none for Ru, Mo, Rh, Ir, W or a compound.", "host": {"formula": "Ag", "structure": "fcc", "space group": "Fm-3m (225)", "a, b and c in r²SCAN, Å": [4.105, 4.105, 4.105]}, "jump": {"sites": "from the Ag site to another", "length, Å": 2.9, "in units of a, b and c": [0.0, 0.5, 0.5]}, "result": {"about": "K is the current's work over the whole jump, divided by the jump's length, the charge e and the current density. It's negative where the atom is pushed along the electrons' flow, towards the anode, and K over the metal's resistivity is the wind's part of this jump's effective charge Z*. The field's direct force isn't in it. An element's measured Z* combines all the jumps that carry it through the crystal, and a solute's also has the flow of vacancies around it.", "the wind's coefficient K, in µΩ·cm, for a current along the jump": {"r²SCAN": -57, "PBEsol": -54, "RPBE": -63, "LAK": -63}, "K with the Fermi level 0.05 eV lower and higher, in r²SCAN": [-57, -57], "direction": "As calculated, with the current along the jump, the wind pushes it along the electrons' flow in each method, and their range is 15% of their mean.", "the size of its mean force at 10 MA/cm², in r²SCAN, eV/µm": 0.057, "the highest energy over the start, with no current, eV": {"r²SCAN": 0.6, "PBEsol": 0.7, "RPBE": 0.52}, "rates": {"about": "The common logarithm of (kT/h) exp(−E/kT), per second, for this jump once the vacancy is there, with the highest energy as E. The prefactor is assumed, so it may be a power of ten or two off. In our tests, larger cells changed such barriers by up to 7%, or by up to about 2.5 powers of ten at 105 °C.", "105 °C": {"r²SCAN": 4.9, "PBEsol": 3.6, "RPBE": 6.0}, "400 °C": {"r²SCAN": 8.7, "PBEsol": 7.9, "RPBE": 9.3}}}, "along the path, in r²SCAN": {"the atom's progress along the jump at each image, Å": [0.03, 0.27, 0.53, 0.83, 1.14, 1.45, 1.76, 2.07, 2.37, 2.64, 2.86], "energy at each image, eV": [0.0, 0.06, 0.2, 0.39, 0.54, 0.6, 0.54, 0.39, 0.2, 0.06, 0.0], "K in each stretch between images, µΩ·cm": [-20, -38, -60, -76, -85, -85, -76, -59, -39, -20], "its nearest atoms in r²SCAN, Å": {"at the start": ["4 Ag at 2.87", "2 Ag at 2.89", "4 Ag at 2.91", "1 Ag at 2.94"], "at the top": ["4 Ag at 2.69", "4 Ag at 3.12"]}, "the whole defect's resistivity, µΩ·cm per at.%": {"by our script, with Ziman's formula, along the jump": {"at the start": 1.65, "at the middle image": 2.63}, "at the start, as a mean over directions": {"by that formula": 1.67, "by the program's own solver, in r²SCAN": 1.61}}}, "series": ["The electrons' wind on the host atoms in conductors for wiring", "The electrons' wind on atoms that jump 2.90 Å into a vacancy of Ag"], "structures, in r²SCAN": {"crystal": {"primitive vectors, Å": [[0.0, 2.0523, 2.0523], [2.0523, 0.0, 2.0523], [2.0523, 2.0523, 0.0]], "atoms, Å": ["Ag 0 0 0"], "supercell, in primitive vectors": [[4, 0, 0], [0, 4, 0], [0, 0, 4]]}, "the jump's two sites, Å": [[0.0, 0.0, 0.0], [0.0, 2.0523, 2.0523]], "the atom and its nearest at the start, from its first site": ["Ag 0.001 0.024 0.025", "Ag 2.026 0.024 2.054", "Ag 2.028 2.053 0.027", "Ag -2.03 0.026 2.052", "Ag -2.027 2.054 0.025", "Ag 0.002 2.053 -2.04", "Ag -0.001 -2.04 2.054", "Ag 2.049 -2.047 0.003", "Ag -2.047 0.003 -2.047", "Ag 2.051 0.004 -2.046", "Ag -2.05 -2.047 0.003", "Ag 0.001 -2.053 -2.053", "Ag -0.003 0.026 4.08", "Ag 0.001 4.079 0.025", "Ag 4.098 0.004 0.007", "Ag -4.1 0.003 0.002", "Ag -0.002 -4.105 0.002", "Ag 0.002 0.002 -4.105"], "the atom and its nearest at the top, from its first site": ["Ag 0 1.026 1.026", "Ag 2.232 2.086 -0.033", "Ag 2.229 -0.037 2.088", "Ag -2.232 -0.033 2.085", "Ag -2.229 2.09 -0.036", "Ag -0.002 -1.935 1.994", "Ag 0.004 1.995 -1.935", "Ag -0.004 0.058 3.987", "Ag 0.002 3.988 0.057", "Ag -2.035 0.01 -2.002", "Ag 2.038 0.01 -2", "Ag -2.037 -2.001 0.008", "Ag 2.037 4.054 2.044", "Ag 2.035 2.042 4.054", "Ag -2.038 2.043 4.053", "Ag -2.035 4.056 2.043", "Ag 2.035 -2.004 0.009", "Ag 0.001 -2.008 -2.008", "Ag -0.001 4.06 4.061"]}, "run_times": ["r²SCAN relaxation of the perfect crystal (1 atoms): 7 s on 8 vCPUs (AMD EPYC).", "r²SCAN relaxations and nudged elastic band in the DFT code (63 atoms): 1,555 s on 16 vCPUs (AMD EPYC).", "r²SCAN single points along a jump, with their models in local orbitals, in the DFT code (63 atoms): 2,835 s on 16 vCPUs (Intel Xeon).", "PBEsol stresses of the perfect crystal, for its volume, in the DFT code (1 atoms): 8 s on 8 vCPUs (AMD EPYC).", "PBEsol single points along a jump, with their models in local orbitals, in the DFT code (63 atoms): 1,689 s on 16 vCPUs (Intel Xeon Platinum 8488C).", "RPBE stresses of the perfect crystal, for its volume, in the DFT code (1 atoms): 8 s on 8 vCPUs (AMD EPYC).", "RPBE single points along a jump, with their models in local orbitals, in the DFT code (63 atoms): 2,544 s on 16 vCPUs (Intel Xeon).", "LAK stresses of the perfect crystal, for its volume, in the DFT code (1 atoms): 7 s on 8 vCPUs (AMD EPYC).", "LAK single points along a jump, with their models in local orbitals, in the DFT code (63 atoms): 1,065 s on 16 vCPUs (Intel Xeon).", "r²SCAN residual resistivity in the DFT code (63 atoms): 95 s on 16 vCPUs (AMD EPYC)."]}